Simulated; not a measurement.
{"formula": "CaUO4", "space_group": "R-3m", "property": "band gap", "method": {"name": "HSE06, without phonons or spin–orbit coupling, but for the values that name the coupling", "program": "dft", "known_error": "In our three tests on gaps that end in an empty f level, HSE06 without spin–orbit coupling lay 0 to 1.1 eV above the measured optical gap."}, "notes": ["HSE06's band edges were sought on its k-mesh, at points where the ground state's bands lie at or near their edges, and where its own levels pointed to a narrower gap. So a place that symmetry doesn't fix is usually taken from those bands, and is only rough.", "The change that spin–orbit coupling makes to the gap is from HSE06 made self-consistent with it.", "Coordinates of k are in the reciprocal axes of the conventional cell."], "structure": {"cell": {"a": 3.874, "c": 17.617}, "sites": [["Ca", "3a", 0, 0, 0], ["U", "3b", 0, 0, 0.5], ["O", "6c", 0, 0, 0.137], ["O", "6c", 0, 0, 0.3884]], "relaxed_in": "r²SCAN", "starting_structure": "a calculated one from the Materials Project"}, "values": {"band_gap_eV": 3.8, "gap_type": "indirect", "valence_top_at": "near k = (0.22, 0, 0.82)", "conduction_bottom_at": "zone-boundary point k = (0.5, 0, 0.5)", "least_direct_gap_eV": 4.13, "least_direct_gap_at": "near k = (0.28, 0.07, 0.74)", "band_gap_with_spin_orbit_eV": 3.61, "least_direct_gap_with_spin_orbit_eV": 3.9}, "ground_state": {"method": "r²SCAN", "program": "dft", "energy_above_hull_meV_per_atom": 0, "band_gap_eV": 2.51, "band_gap_with_spin_orbit_eV": 2.33, "magnetic_order": "none"}, "run_times": {"this_property": ["HSE06 single point with band energies, 2 runs (6 atoms): 16 s (49 k-points, bands at 4 k-points) and 35 s (108 k-points, bands at 6 k-points) on 16 vCPUs (AMD EPYC).", "HSE06+SOC single point with band energies (6 atoms, 49 k-points, bands at 4 k-points): 65 s on 16 vCPUs (AMD EPYC).", "Together these used 31 vCPU-minutes."]}}